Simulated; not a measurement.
{"formula": "FeSO4·H2O", "space_group": "C2/c", "property": "the elastic constants, and the bulk, shear and Young's moduli, in a hybrid", "method": {"name": "small strains in a hybrid, starting from the crystal as relaxed in HSEsol", "program": "dft", "run_in": "HSEsol", "as_run": ["The DFT code strained the relaxed crystal in HSEsol. Its stresses aren't corrected for its coarse k-mesh, since we make no such correction for a magnetic insulator."], "by_quantity": ["bulk modulus: HSEsol, Hill's mean"], "in_general": "The crystal is strained slightly along each independent direction, in the hybrid that relaxed it and its own magnetic order. Each cell's atoms are relaxed on a coarse k-mesh, and r²SCAN's change of stress on a fine one corrects for that, except in a magnetic or correlated insulator, or where a strain nearly closes r²SCAN's gap. The moduli are Hill's means at 0 K. The DFT code relaxes the crystal and each strained cell's atoms, and gives the stresses. Our own scripts combine them and fit the constants."}, "notes": ["The DFT code strained the relaxed crystal in HSEsol. Its stresses aren't corrected for its coarse k-mesh, since we make no such correction for a magnetic insulator."], "structure": {"cell": {"a": 6.826, "b": 7.731, "c": 7.573, "beta": 115.74}, "sites": [["Fe", "4c", 0.25, 0.25, 0], ["H", "8f", 0.0898, 0.0385, 0.7079], ["S", "4e", 0, 0.4144, 0.25], ["O", "4e", 0, 0.8877, 0.25], ["O", "8f", 0.0169, 0.3079, 0.0989], ["O", "8f", 0.1951, 0.473, 0.8381]], "relaxed_in": "HSEsol", "starting_structure": "a measured one from the Crystallography Open Database"}, "values": {"bulk_modulus_in_GPa": 53, "shear_modulus_in_GPa": 27, "Young's_modulus_in_GPa": 70}, "notes_on_the_results": {"notes": ["Elastic constants in GPa (atoms relaxed under strains of about 1%, x along a and y in the plane of a and b): C₁₁ = 140, C₁₂ = 62.6, C₁₃ = 35.6, C₂₂ = 71.3, C₂₃ = 26.6, C₃₃ = 71.4, C₄₄ = 26.3, C₅₅ = 34.9, C₆₆ = 31.4, C₁₅ = −25.9, C₂₅ = −8.3, C₃₅ = −4.9, C₄₆ = 2.6.", "A polycrystal, by Hill's mean: bulk modulus 53.4 GPa, shear modulus 27.1 GPa, Young's modulus 69.5 GPa, Poisson's ratio 0.28."]}, "run_times": {"this_calculation": ["HSEsol relaxation in a fixed cell for the elastic constants, 9 runs (36 atoms, 20 k-points, spin-polarised): from 17 min (4 steps) to 81 min (10 steps) on 16 vCPUs (AMD EPYC), summing to 6.3 h."]}}